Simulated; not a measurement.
{"formula": "SrMnF6", "space_group": "R-3m", "property": "effective masses", "method": {"name": "r²SCAN+U without spin–orbit coupling or phonons, as the bare bands' conductivity masses, averaged over each edge's carriers at 300 K", "program": "The DFT code and BoltzTraP2 26.3.1"}, "notes": ["A carrier's mass is the harmonic mean over directions.", "The distance to the next band is the least at one k-point, among the states within 0.1 eV of the edge.", "A density-of-states mass is that of one band with both spins which would hold as many carriers.", "The moments are held in their order, which a real crystal may have lost at 300 K. Another order, even of nearly the same energy, can halve or double a heavy mass.", "These masses can depend strongly on the U, and with the same U two codes differed by a quarter in one of our tests. Real carriers in such a crystal may hop as small polarons, which are left out.", "Coordinates of k are in the reciprocal axes of the conventional cell.", "The remaining notes are on the crystal's structure and ground state.", "In our tests on five chlorides and bromides, the gap in r²SCAN with a U was up to 1.5 eV too narrow. We have tested no fluoride, whose gap may be several eV too narrow.", "r²SCAN+U can choose the wrong magnetic order, or give one to a crystal that really has none."], "caution": "Some of these results are doubtful; see the notes after them.", "structure": {"cell": {"a": 7.117, "c": 6.775}, "sites": [["Sr", "3a", 0, 0, 0], ["Mn", "3b", 0, 0, 0.5], ["F", "18h", 0.1168, 0.8832, 0.6614]], "relaxed_in": "r²SCAN+U (U = 1.7 eV on Mn)", "starting_structure": "a calculated one from the Materials Cloud three-dimensional crystals database, as copied in the data set Massive Atomic Diversity"}, "values": {"electron_mass_mₑ": 3.7, "electron_masses_by_direction_mₑ": {"in the ab plane": 5.2, "along c": 2.4}, "electron_density_of_states_mass_mₑ": 12, "effective_density_of_conduction_states_at_300_K_per_cm3": 9.9e+20, "conduction_bottom_at": "Γ", "distance_to_the_next_conduction_band_of_its_spin_eV": 0.0, "distance_to_the_conduction_bottom_of_the_other_spin_eV": 0.68, "hole_mass_mₑ": 4.3, "hole_masses_by_direction_mₑ": {"in the ab plane": 3.3, "along c": 12}, "hole_density_of_states_mass_mₑ": 6.5, "effective_density_of_valence_states_at_300_K_per_cm3": 4.2e+20, "valence_top_at": "zone-boundary point k = (0.5, 0.5, 0)", "distance_to_the_next_valence_band_of_its_spin_eV": 0.22, "distance_to_the_valence_top_of_the_other_spin_eV": 0.06}, "ground_state": {"method": "r²SCAN+U", "program": "dft", "energy_above_hull_meV_per_atom": 0, "magnetic_order": "ferromagnetic", "kind_of_order_is_decided_in_this_method": false}, "notes_on_the_results": {"notes": ["Two bands of one spin meet at the conduction bottom.", "HSE06 puts the valence top at Γ, so the holes' masses may differ from these.", "The remaining notes are on the crystal's structure and ground state.", "The magnetic order is undecided, since the lowest states are too close to rank with confidence.", "The gap depends on the order: in r²SCAN+U and on the same k-points, another state, with opposed spins and no net moment, has a gap that is 0.09 eV wider."], "on_the_method": {"known_error": "We have no test on magnets or on bands as narrow as its electrons' and holes', whose masses depend strongly on the functional and the U, and whose real carriers often hop as small polarons."}}, "run_times": {"this_property": ["r²SCAN+U single point with band energies, 2 runs (8 atoms, 432 k-points, spin-polarised): 19 s (bands at 79 k-points) and 24 s (bands at 72 k-points) on 4 vCPUs (AMD EPYC).", "r²SCAN+U single point with band energies, 4 runs (8 atoms, 432 k-points, spin-polarised): from 10 s to 23 s (both of those: bands at 320 k-points) on 16 vCPUs, summing to 63 s.", "BoltzTraP2, band interpolation and Boltzmann transport (8 atoms, 6 bands, 667 irreducible k-points): 40 s on 4 vCPUs (AMD EPYC).", "Together these used 22 vCPU-minutes."]}}